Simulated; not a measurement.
{"material": "amorphous SiO₂/largely crystalline HfO₂ with an oxide layer of 50% Ce and 50% Dy", "family": "dipole layers between amorphous silica and largely crystalline hafnia", "design": {"dopant": "Ce", "codopant": "Dy", "share": 50}, "added_cations_1e14_per_cm2": {"Ce": 3.63, "Dy": 3.63}, "method": "Learned potentials made this structure. NEP89 quenched the two films, and PET-MAD relaxed them, and then, with every mass set to 25 u, melted the middle of the stack at 5000 K, held it at 3200 K for 4.5 ps, cooled it to 1400 K in 9 ps and then to 100 K, and relaxed it. r²SCAN in our DFT code at 500 eV (PAW, Γ point, dipole correction) then relaxed it for up to 12 steps, towards 0.12 eV/Å. Atoms tagged 0 stayed where the potentials put them, and those tagged 2 moved as one body. The undoped stacks' and crystalline oxides' values were calculated beforehand in our DFT code, with the same PAW files. A threshold shift is the vacuum step of a blank, which is the same stack with a layer of HfO₂, less this stack's. The learned potential is poor for open 4f shells, so it melted Y in place of Dy, and only the DFT relaxation tells the two apart. There Dy is trivalent, with its 4f electrons held in the core, so their levels are left out of the gap.", "check_against_measurements": "This method missed its check: for six elements, differences between mean shifts were 0.32 V off, where 0.25 was allowed and predicting no change gives 0.44. That supports a large change's direction, and not its size. The other quantities are unchecked. No measured shift was compared for Ce. Measured with Dy alone, in other stacks: about −0.25 V from a 1 nm cap, of which an unknown share reached the interface (Van Elshocht et al., Journal of Vacuum Science and Technology B 27, 209, 2009).", "limits": "There is no silicon channel, gate metal or fixed charge, and the layer was put at the interface by hand. The potentials have no explicit long-range electrostatics. PET-MAD's energies favour large dipoles more than r²SCAN's do, so it probably exaggerates differences between layers. The slab's free faces can set its gap. The melt's height is fixed by an assumed volume for each oxide, which the added thickness mostly repeats.", "note": "This is one small glass. Its step scatters from glass to glass by 0.6 to 1.2 V, depending on the layer, so only the mean of many is a prediction. A state's shares are as our DFT code divides it among the atoms, and another division would give other shares.", "caution": "Some of these results are doubtful; see the notes after them.", "zero_of_the_shifts": "The blank only adds HfO₂ to HfO₂, which should shift nothing, yet its vacuum step lies 0.26 ± 0.05 V from that of the stack with no layer, for an unknown cause. So the zero of these shifts is unsure by about that much, and those from the blank were mostly more negative than the measured ones.", "threshold_shift_of_all_cells_V": {"mean": -0.493, "standard_error": 0.064, "cells": 121, "mean_from_the_stack_with_no_layer": -0.224}, "r2SCAN": {"vacuum_step_hafnia_less_silica_eV": -0.276, "slab_gap_eV": 0.54, "highest_filled_state_shares": {"O": 0.96, "Si": 0.0, "Hf": 0.04, "Ce": 0.0, "Dy": 0.0}, "lowest_empty_state_shares": {"O": 0.05, "Si": 0.0, "Hf": 0.0, "Ce": 0.95, "Dy": 0.0}, "threshold_shift_V": -1.549, "largest_force_left_eV_per_angstrom": 0.626, "dopants": {"Ce": {"effective_coordination_number": 4.71, "oxygen_bond_angstrom": 2.21, "share_of_its_oxygens_on_Si": 0.63, "share_of_its_oxygens_on_Hf": 0.37}, "Dy": {"effective_coordination_number": 5.25, "oxygen_bond_angstrom": 2.246, "share_of_its_oxygens_on_Si": 0.53, "share_of_its_oxygens_on_Hf": 0.53}}, "Si_O_Si_bridges": 38, "oxygens_on_one_Si": 20, "O_O_bonds": 0}, "structure_from_the_learned_potentials": {"cell_angstrom": [10.5, 10.5, 29.0], "elements": "O Si O O O O O O Si Si O O O Si O O O Si O O Si O O O Si Si O Si Si Si Si O O O O O O Si Si O Si O Si O O O O O Si Si O O O Si O O O Si O O Si O Si O O Si Si O O O O O Hf O O O Hf O O O O O O O O O Hf O Hf O O O O O O O Hf O O O O O Hf O Hf O O O Hf O Hf Hf Hf O O O Hf O Hf Hf O O O Hf Hf O Hf O Hf O O Hf O O O Hf O Hf Hf Hf O Hf O O O O O O Ce O O Ce Dy O Dy O O O O Ce O O Dy O Ce Dy", "tags": "1100001100011111010100011011000110001000100101011100010010010101011010002121112222112222121221221112211112122222121211112112212221221111121221111111111111111111111111", "positions_angstrom": [[7.882, 4.884, 13.901], [0.694, 1.324, 9.152], [7.84, 9.416, 5.51], [8.157, 5.403, 7.3], [1.144, 0.239, 5.757], [3.814, 4.537, 5.498], [7.788, 9.498, 10.0], [6.513, 1.026, 9.658], [5.002, 1.686, 6.033], [2.759, 5.348, 6.46], [5.724, 2.92, 5.287], [1.433, 10.145, 13.089], [5.211, 9.229, 10.166], [5.165, 2.023, 17.778], [6.711, 4.289, 11.613], [6.47, 9.574, 16.329], [7.448, 3.324, 8.808], [7.012, 3.744, 13.134], [1.737, 1.59, 7.879], [6.432, 1.821, 18.73], [8.158, 5.497, 5.672], [0.932, 2.723, 5.559], [3.029, 6.828, 5.879], [9.396, 4.927, 9.627], [9.844, 7.903, 11.421], [9.995, 9.21, 8.563], [10.065, 8.237, 9.855], [0.101, 4.222, 10.502], [6.322, 9.556, 6.076], [4.019, 7.942, 6.494], [8.679, 4.283, 8.35], [5.26, 5.766, 9.864], [3.638, 9.179, 12.205], [1.177, 5.092, 6.359], [6.14, 9.698, 7.694], [0.122, 8.522, 5.514], [1.477, 5.068, 10.394], [4.744, 5.787, 8.356], [5.435, 4.437, 5.741], [9.903, 0.354, 8.612], [5.317, 4.447, 10.842], [5.652, 0.36, 5.416], [0.051, 3.935, 6.137], [2.177, 2.089, 12.511], [9.838, 3.474, 7.532], [5.061, 3.192, 9.848], [8.956, 8.503, 7.55], [1.296, 0.553, 10.475], [1.142, 0.971, 12.083], [6.118, 2.41, 8.916], [4.578, 7.365, 7.931], [5.369, 8.294, 5.662], [9.338, 4.465, 5.183], [5.236, 9.135, 11.814], [8.583, 6.984, 5.272], [2.973, 9.179, 6.404], [0.182, 2.696, 9.86], [1.333, 9.26, 6.361], [5.412, 1.902, 7.578], [8.806, 6.849, 12.06], [9.041, 8.372, 5.928], [3.606, 0.003, 14.659], [1.845, 1.586, 6.259], [5.774, 7.756, 12.441], [5.596, 4.886, 7.303], [2.884, 9.518, 13.614], [6.407, 9.887, 9.287], [3.397, 1.702, 5.85], [4.726, 3.621, 17.9], [3.217, 5.222, 8.043], [0.969, 8.95, 7.918], [6.674, 5.241, 5.043], [6.468, 7.821, 23.531], [7.762, 3.38, 16.66], [10.424, 6.083, 23.904], [1.337, 0.153, 18.773], [9.601, 2.387, 16.322], [0.01, 3.806, 15.132], [2.366, 9.579, 23.952], [5.171, 9.57, 23.901], [2.684, 4.324, 22.128], [10.465, 4.335, 21.941], [1.206, 2.304, 20.087], [6.709, 4.648, 19.319], [2.366, 6.073, 23.946], [7.94, 0.825, 22.14], [6.466, 0.822, 23.528], [7.612, 9.575, 23.958], [0.373, 4.194, 19.787], [10.471, 0.826, 21.944], [9.573, 9.349, 12.092], [10.416, 2.586, 23.895], [2.69, 0.824, 22.136], [3.457, 9.566, 20.23], [5.221, 7.816, 21.943], [7.943, 7.829, 22.147], [1.656, 4.201, 16.695], [5.103, 7.651, 18.353], [8.932, 0.901, 15.181], [5.214, 4.321, 21.935], [2.36, 2.578, 23.946], [6.562, 6.548, 15.85], [2.811, 0.995, 19.87], [8.5, 7.777, 18.198], [1.338, 7.875, 15.823], [10.473, 7.84, 21.952], [1.221, 7.532, 19.105], [7.937, 4.33, 22.135], [3.804, 6.073, 22.418], [7.607, 2.575, 23.946], [9.055, 6.079, 22.431], [1.217, 4.327, 23.524], [9.888, 9.859, 14.152], [5.22, 0.817, 21.94], [9.385, 9.623, 20.278], [5.169, 6.066, 23.896], [3.243, 7.893, 19.124], [9.152, 2.684, 20.301], [9.882, 7.728, 19.646], [6.723, 7.88, 17.324], [5.165, 2.574, 23.893], [3.888, 1.068, 18.131], [7.502, 2.195, 13.042], [1.222, 7.829, 23.534], [1.217, 0.828, 23.529], [3.802, 6.107, 20.194], [3.806, 9.574, 22.423], [7.612, 6.072, 23.956], [9.05, 2.579, 22.421], [9.148, 1.359, 18.044], [10.422, 9.587, 23.915], [3.801, 2.575, 22.417], [3.912, 2.666, 20.326], [5.585, 3.68, 13.953], [7.865, 9.451, 13.932], [7.916, 3.194, 18.713], [3.357, 4.186, 15.669], [6.462, 4.323, 23.523], [10.171, 0.888, 19.666], [9.059, 9.579, 22.435], [2.691, 7.826, 22.139], [4.811, 4.43, 19.805], [1.944, 4.591, 18.622], [9.563, 5.877, 20.274], [0.68, 9.82, 15.731], [6.015, 10.45, 12.39], [10.09, 1.182, 12.564], [2.526, 8.058, 14.246], [6.544, 0.467, 14.836], [4.096, 4.656, 11.848], [9.906, 3.904, 18.072], [8.129, 0.56, 11.614], [7.408, 7.245, 13.708], [0.783, 7.324, 11.961], [3.317, 3.516, 13.582], [0.996, 5.979, 16.045], [5.444, 1.896, 16.179], [10.001, 7.81, 14.593], [2.694, 8.552, 17.188], [10.274, 5.407, 13.748], [1.981, 5.257, 13.26], [10.123, 4.15, 12.038], [5.816, 4.393, 16.018], [1.197, 2.176, 16.639], [2.603, 6.397, 11.639], [2.394, 0.31, 16.63]]}, "structure_after_r2SCAN": {"cell_angstrom": [10.5, 10.5, 29.0], "elements": "O Si O O O O O O Si Si O O O Si O O O Si O O Si O O O Si Si O Si Si Si Si O O O O O O Si Si O Si O Si O O O O O Si Si O O O Si O O O Si O O Si O Si O O Si Si O O O O O Hf O O O Hf O O O O O O O O O Hf O Hf O O O O O O O Hf O O O O O Hf O Hf O O O Hf O Hf Hf Hf O O O Hf O Hf Hf O O O Hf Hf O Hf O Hf O O Hf O O O Hf O Hf Hf Hf O Hf O O O O O O Ce O O Ce Dy O Dy O O O O Ce O O Dy O Ce Dy", "tags": "1100001100011111010100011011000110001000100101011100010010010101011010002121112222112222121221221112211112122222121211112112212221221111121221111111111111111111111111", "positions_angstrom": [[7.808, 4.752, 13.886], [0.711, 1.313, 9.144], [7.84, 9.416, 5.51], [8.157, 5.403, 7.3], [1.144, 0.239, 5.757], [3.814, 4.537, 5.498], [7.661, 9.441, 10.035], [6.481, 1.016, 9.666], [5.002, 1.686, 6.033], [2.759, 5.348, 6.46], [5.724, 2.92, 5.287], [1.2, 10.107, 13.083], [5.057, 9.273, 10.141], [5.099, 1.88, 17.619], [6.67, 4.317, 11.586], [6.171, 9.534, 16.469], [7.448, 3.324, 8.808], [6.931, 3.663, 13.071], [1.737, 1.59, 7.879], [6.383, 1.686, 18.551], [8.158, 5.497, 5.672], [0.932, 2.723, 5.559], [3.029, 6.828, 5.879], [9.426, 4.927, 9.606], [9.674, 7.862, 11.431], [9.995, 9.21, 8.563], [10.017, 8.333, 9.917], [0.114, 4.208, 10.494], [6.322, 9.556, 6.076], [4.019, 7.942, 6.494], [8.679, 4.283, 8.35], [5.3, 5.771, 9.84], [3.407, 9.076, 12.166], [1.177, 5.092, 6.359], [6.14, 9.698, 7.694], [0.122, 8.522, 5.514], [1.479, 5.079, 10.41], [4.744, 5.787, 8.356], [5.435, 4.437, 5.741], [9.903, 0.354, 8.612], [5.272, 4.464, 10.815], [5.652, 0.36, 5.416], [0.051, 3.935, 6.137], [2.085, 1.987, 12.468], [9.838, 3.474, 7.532], [5.044, 3.184, 9.844], [8.956, 8.503, 7.55], [1.346, 0.466, 10.402], [1.064, 0.888, 11.986], [6.112, 2.413, 8.914], [4.578, 7.365, 7.931], [5.369, 8.294, 5.662], [9.338, 4.465, 5.183], [5.026, 9.042, 11.781], [8.583, 6.984, 5.272], [2.973, 9.179, 6.404], [0.256, 2.704, 9.828], [1.333, 9.26, 6.361], [5.412, 1.902, 7.578], [8.566, 6.823, 11.923], [9.041, 8.372, 5.928], [3.475, -0.101, 14.541], [1.845, 1.586, 6.259], [5.453, 7.583, 12.308], [5.596, 4.886, 7.303], [2.641, 9.4, 13.596], [6.307, 9.877, 9.297], [3.397, 1.702, 5.85], [4.668, 3.473, 17.737], [3.217, 5.222, 8.043], [0.969, 8.95, 7.918], [6.674, 5.241, 5.043], [6.459, 7.675, 23.323], [7.692, 3.196, 16.473], [10.415, 5.936, 23.696], [1.313, -0.02, 18.61], [9.488, 2.178, 16.105], [-0.1, 3.654, 15.026], [2.357, 9.433, 23.744], [5.162, 9.424, 23.693], [2.676, 4.177, 21.92], [10.456, 4.188, 21.733], [1.18, 2.154, 19.873], [6.672, 4.515, 19.083], [2.358, 5.927, 23.738], [7.931, 0.678, 21.932], [6.457, 0.676, 23.32], [7.603, 9.429, 23.749], [0.327, 4.035, 19.603], [10.462, 0.679, 21.736], [9.35, 9.263, 12.239], [10.408, 2.44, 23.687], [2.681, 0.678, 21.928], [3.44, 9.406, 20.024], [5.212, 7.669, 21.735], [7.934, 7.682, 21.939], [1.533, 3.98, 16.554], [5.13, 7.344, 18.343], [8.811, 0.683, 14.922], [5.205, 4.174, 21.727], [2.351, 2.432, 23.738], [6.351, 6.422, 15.714], [2.779, 0.853, 19.705], [8.429, 7.623, 17.977], [1.286, 7.694, 16.198], [10.464, 7.694, 21.744], [1.049, 7.471, 18.427], [7.928, 4.184, 21.926], [3.796, 5.926, 22.21], [7.599, 2.429, 23.738], [9.046, 5.932, 22.223], [1.208, 4.181, 23.316], [9.67, 9.405, 14.303], [5.211, 0.671, 21.732], [9.364, 9.466, 20.055], [5.161, 5.92, 23.688], [3.256, 7.726, 18.963], [9.124, 2.533, 20.09], [9.813, 7.596, 19.376], [6.617, 7.738, 17.18], [5.156, 2.427, 23.685], [3.824, 0.928, 17.953], [7.374, 2.112, 12.936], [1.214, 7.682, 23.326], [1.208, 0.681, 23.321], [3.694, 5.936, 20.011], [3.797, 9.428, 22.215], [7.604, 5.925, 23.747], [9.041, 2.433, 22.213], [9.094, 1.189, 17.84], [10.413, 9.44, 23.707], [3.792, 2.428, 22.209], [3.894, 2.524, 20.119], [5.485, 3.612, 13.839], [7.622, 9.003, 14.218], [7.878, 3.045, 18.525], [3.246, 3.917, 15.565], [6.454, 4.176, 23.315], [10.14, 0.732, 19.467], [9.05, 9.432, 22.227], [2.682, 7.68, 21.931], [4.778, 4.298, 19.627], [1.884, 4.473, 18.446], [9.596, 5.753, 20.031], [0.49, 9.529, 15.86], [5.904, 10.242, 12.458], [9.983, 1.243, 12.072], [2.218, 8.019, 14.321], [6.38, 0.214, 14.811], [4.04, 4.692, 11.793], [9.875, 3.729, 17.864], [8.072, 0.52, 11.582], [7.12, 6.96, 13.552], [0.571, 7.254, 12.032], [3.242, 3.445, 13.464], [1.047, 5.787, 15.839], [5.365, 1.764, 16.011], [9.708, 7.423, 14.684], [2.947, 8.476, 17.051], [10.218, 5.369, 13.779], [1.968, 5.232, 13.238], [10.099, 4.146, 12.011], [5.755, 4.244, 15.908], [1.057, 1.95, 16.438], [2.505, 6.437, 11.7], [2.325, 0.188, 16.483]]}, "notes_on_the_results": {"known_limit": "Where our DFT code holds a lanthanide's 4f shell in the core, it uses pslibrary's PAW files with an added f projector. That projector was set by agreement with VASP, so a repeat in VASP isn't wholly independent. "}, "run_times": ["melt and quench of 2 cells with the learned potential PET-MAD, 64 runs (166 atoms): 2,069 to 6,482 s each on 4 vCPUs (AMD EPYC, Intel Xeon).", "r²SCAN relaxation in our DFT code, 128 runs (166 atoms): 449 to 12,205 s each on 16 vCPUs (AMD EPYC, Intel Xeon).", "HSE06 single point in our DFT code, 3 runs (166 atoms): 586 to 864 s each on 16 vCPUs (AMD EPYC, Intel Xeon)."]}